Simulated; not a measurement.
{"formula": "Y2IrSn4", "space_group": "Amm2", "property": "electric field gradients and quadrupole couplings", "method": {"name": "r²SCAN", "program": "dft", "known_error": "These runs use's own PAW data, which differ from the ground state's."}, "notes": ["The gradients are for atoms at rest. Vzz is the tensor's principal value of largest size. A coupling is the size of eQVzz/h, for the isotope's tabulated quadrupole moment Q (Stone, IAEA, INDC(NDS)-0833, 2021). A site's number counts its element's sites in the structure's order.", "Spin–orbit coupling is left out, which can move the gradients at and beside Ir and Sn. In our tests it moved some heavy elements' by next to nothing, and Bi's in Bi₂Se₃ by over half."], "caution": "Some of these results are doubtful; see the notes after them.", "structure": {"cell": {"a": 4.47, "b": 4.467, "c": 17.446}, "sites": [["Y", "2a", 0, 0, 0], ["Y", "2b", 0.5, 0, 0.2153], ["Ir", "2a", 0, 0, 0.7916], ["Sn", "2a", 0, 0, 0.3696], ["Sn", "2a", 0, 0, 0.6459], ["Sn", "2b", 0.5, 0, 0.5381], ["Sn", "2b", 0.5, 0, 0.869]], "relaxed_in": "r²SCAN", "starting_structure": "a guess, made by putting other elements into a known structure and scaling its cell"}, "values": {"sites": {"Y1": {"Vzz_1e21_V_per_m2": -0.44, "asymmetry": 0.65}, "Y2": {"Vzz_1e21_V_per_m2": 2.86, "asymmetry": 0.05}, "Ir": {"Vzz_1e21_V_per_m2": 4.34, "asymmetry": 0.65, "Vzz_axis": "along c (towards a neighbouring Sn)", "isotope": "191Ir", "quadrupole_coupling_size_MHz": 85.6, "highest_NQR_line_MHz": 45.7}, "Sn1": {"Vzz_1e21_V_per_m2": 26.2, "asymmetry": 0.12}, "Sn2": {"Vzz_1e21_V_per_m2": 8.72, "asymmetry": 0.66}, "Sn3": {"Vzz_1e21_V_per_m2": -16.4, "asymmetry": 0.82}, "Sn4": {"Vzz_1e21_V_per_m2": 27.1, "asymmetry": 0.05}}}, "ground_state": {"method": "r²SCAN", "program": "dft", "energy_above_hull_meV_per_atom": 103, "magnetic_order": "none"}, "notes_on_the_results": {"notes": ["By Löwdin's projections in the DFT code, Ir's d orbitals hold 8.26 electrons, and dxy + dx²−y² − (dxz + dyz)/2 − dz² is −0.01, with z along the axis of Vzz. These counts move charge from anions to cations, so they compare only between sites with like neighbours, and to about 0.03 electron. A positive imbalance makes Vzz more positive, but uneven p orbitals, which aren't counted, often outweigh it.", "The gradient at Ir is less sure than the known error says.", "At Y1, Y2, Sn1, Sn2, Sn3 and Sn4, a coarser mesh of k-points may change the gradient by up to a quarter, or by 0.04 × 10²¹ V/m² where it is small.", "Where the asymmetry is near 1, Vzz's sign and axis say little."]}, "run_times": {"this_property": ["r²SCAN single point with electric field gradients (7 atoms, 2,400 k-points): 3.4 min on 4 vCPUs (Intel Xeon).", "r²SCAN single point with electric field gradients on a coarser k-mesh as a check (7 atoms, 1,050 k-points): 2.1 min on 4 vCPUs (Intel Xeon).", "r²SCAN single point (7 atoms, 540 k-points): 41 s on 4 vCPUs (AMD EPYC).", "Together these used 25 vCPU-minutes."]}}